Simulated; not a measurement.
{"formula": "La2CuFeO6", "space_group": "P2_1/c", "property": "infrared spectrum", "method": {"name": "r²SCAN+U (U = 2.5 eV on Fe), from the harmonic vibrations at Γ and the Born charges, with those charges from Berry phases, and with the electronic permittivity in HSE06", "program": "dft", "known_error": "In our tests of r²SCAN on 200 measured infrared and Raman lines of 41 crystals, half of the frequencies were within 1.6% and nine in ten within 7%, soft ones worst, but no intensity was compared with a measurement; none of those tests was on a magnet."}, "notes": ["In our tests HSE06's electronic permittivity was 5% below the measured one in MnO, and 7 to 25% below PBEsol+U's in four oxides.", "By symmetry, the optical modes are 12Ag + 12Bg, seen in Raman spectra alone; and 17Au + 16Bu, seen in infrared spectra alone.", "Only a few kinds of bond are examined in naming a mode's motion, so it may also stretch others.", "The lines are at their harmonic, transverse frequencies. Stability away from Γ wasn't calculated. Intensities are areas, averaged over directions and for a mole of the formula as it's written. A relative one has the largest as 100, and is null where symmetry forbids the line. Brackets give the direction of the field that is absorbed. Only the main shares of the kinetic energy are given.", "The remaining notes are on the crystal's structure and ground state.", "r²SCAN+U can choose the wrong magnetic order, or give one to a crystal that really has none."], "caution": "Some of these results are doubtful; see the notes after them.", "values": {"infrared_active_lines": 33, "strongest_line_cm-1": 314, "its_intensity_km_per_mol": 1538, "total_intensity_km_per_mol": 10665, "highest_polar_longitudinal_frequency_cm-1": 626, "lines": [{"frequency_cm-1": 67, "symmetry": "Ag", "relative_intensity": null, "raman_active": true, "kinetic_energy": "La 79%, O 21%"}, {"frequency_cm-1": 78, "symmetry": "Au (∥ b)", "relative_intensity": 0, "raman_active": false, "kinetic_energy": "La 93%"}, {"frequency_cm-1": 98, "symmetry": "Bg", "relative_intensity": null, "raman_active": true, "kinetic_energy": "La 95%"}, {"frequency_cm-1": 115, "symmetry": "Bg", "relative_intensity": null, "raman_active": true, "kinetic_energy": "O 89%"}, {"frequency_cm-1": 116, "symmetry": "Bu (⊥ b)", "relative_intensity": 0, "raman_active": false, "kinetic_energy": "La 88%"}, {"frequency_cm-1": 122, "symmetry": "Au (∥ b)", "relative_intensity": 4, "raman_active": false, "kinetic_energy": "La 81%"}, {"frequency_cm-1": 128, "symmetry": "Bg", "relative_intensity": null, "raman_active": true, "kinetic_energy": "La 60%, O 40%"}, {"frequency_cm-1": 131, "symmetry": "Ag", "relative_intensity": null, "raman_active": true, "kinetic_energy": "La 67%, O 33%"}, {"frequency_cm-1": 137, "symmetry": "Ag", "relative_intensity": null, "raman_active": true, "kinetic_energy": "La 99%"}, {"frequency_cm-1": 148, "symmetry": "Bg", "relative_intensity": null, "raman_active": true, "kinetic_energy": "O 58%, La 42%"}, {"frequency_cm-1": 150, "symmetry": "Au (∥ b)", "relative_intensity": 39, "raman_active": false, "kinetic_energy": "La 44%, O 27%, Cu 16%"}, {"frequency_cm-1": 156, "symmetry": "Bu (⊥ b)", "relative_intensity": 39, "raman_active": false, "kinetic_energy": "La 43%, O 28%, Cu 19%"}, {"frequency_cm-1": 164, "symmetry": "Bu (⊥ b)", "relative_intensity": 37, "raman_active": false, "kinetic_energy": "La 42%, O 25%, Cu 21%"}, {"frequency_cm-1": 170, "symmetry": "Au (∥ b)", "relative_intensity": 0, "raman_active": false, "kinetic_energy": "Cu 42%, O 30%, Fe 21%"}, {"frequency_cm-1": 170, "symmetry": "Bu (⊥ b)", "relative_intensity": 0, "raman_active": false, "kinetic_energy": "Cu 43%, O 33%, Fe 24%"}, {"frequency_cm-1": 171, "symmetry": "Bg", "relative_intensity": null, "raman_active": true, "kinetic_energy": "La 79%, O 21%"}, {"frequency_cm-1": 174, "symmetry": "Ag", "relative_intensity": null, "raman_active": true, "kinetic_energy": "La 51%, O 49%"}, {"frequency_cm-1": 215, "symmetry": "Au (∥ b)", "relative_intensity": 0, "raman_active": false, "kinetic_energy": "Cu 58%, Fe 35%"}, {"frequency_cm-1": 238, "symmetry": "Bu (⊥ b)", "relative_intensity": 0, "raman_active": false, "kinetic_energy": "O 66%, Fe 18%"}, {"frequency_cm-1": 241, "symmetry": "Au (∥ b)", "relative_intensity": 0, "raman_active": false, "kinetic_energy": "O 64%, Fe 20%, Cu 15%"}, {"frequency_cm-1": 253, "symmetry": "Ag", "relative_intensity": null, "raman_active": true, "kinetic_energy": "O 99%"}, {"frequency_cm-1": 261, "symmetry": "Au (∥ b)", "relative_intensity": 4, "raman_active": false, "kinetic_energy": "O 56%, Fe 28%, Cu 17%"}, {"frequency_cm-1": 268, "symmetry": "Au (∥ b)", "relative_intensity": 0, "raman_active": false, "kinetic_energy": "O 90%"}, {"frequency_cm-1": 271, "symmetry": "Ag", "relative_intensity": null, "raman_active": true, "kinetic_energy": "O 98%"}, {"frequency_cm-1": 290, "symmetry": "Bu (⊥ b)", "relative_intensity": 32, "raman_active": false, "kinetic_energy": "O 64%, Cu 19%, Fe 16%"}, {"frequency_cm-1": 293, "symmetry": "Au (∥ b)", "relative_intensity": 0, "raman_active": false, "kinetic_energy": "O 32%, Fe 29%, Cu 26%"}, {"frequency_cm-1": 298, "symmetry": "Bu (⊥ b)", "relative_intensity": 44, "raman_active": false, "kinetic_energy": "Fe 38%, Cu 35%, O 26%"}, {"frequency_cm-1": 305, "symmetry": "Ag", "relative_intensity": null, "raman_active": true, "kinetic_energy": "O 99%"}, {"frequency_cm-1": 305, "symmetry": "Au (∥ b)", "relative_intensity": 1, "raman_active": false, "kinetic_energy": "Cu 53%, Fe 36%"}, {"frequency_cm-1": 305, "symmetry": "Bu (⊥ b)", "relative_intensity": 4, "raman_active": false, "kinetic_energy": "Fe 41%, Cu 34%, O 25%"}, {"frequency_cm-1": 309, "symmetry": "Bu (⊥ b)", "relative_intensity": 20, "raman_active": false, "kinetic_energy": "O 42%, Fe 41%, Cu 16%"}, {"frequency_cm-1": 314, "symmetry": "Au (∥ b)", "relative_intensity": 100, "raman_active": false, "kinetic_energy": "O 52%, Fe 39%"}, {"frequency_cm-1": 326, "symmetry": "Bg", "relative_intensity": null, "raman_active": true, "kinetic_energy": "O 91%"}, {"frequency_cm-1": 330, "symmetry": "Bu (⊥ b)", "relative_intensity": 71, "raman_active": false, "kinetic_energy": "O 63%, Cu 24%"}, {"frequency_cm-1": 332, "symmetry": "Au (∥ b)", "relative_intensity": 5, "raman_active": false, "kinetic_energy": "O 71%, Fe 15%"}, {"frequency_cm-1": 337, "symmetry": "Bg", "relative_intensity": null, "raman_active": true, "kinetic_energy": "O 99%"}, {"frequency_cm-1": 341, "symmetry": "Bu (⊥ b)", "relative_intensity": 21, "raman_active": false, "kinetic_energy": "O 50%, Fe 25%, Cu 20%"}, {"frequency_cm-1": 345, "symmetry": "Bu (⊥ b)", "relative_intensity": 98, "raman_active": false, "kinetic_energy": "O 69%, Cu 18%"}, {"frequency_cm-1": 386, "symmetry": "Au (∥ b)", "relative_intensity": 2, "raman_active": false, "kinetic_energy": "O 71%"}, {"frequency_cm-1": 387, "symmetry": "Bu (⊥ b)", "relative_intensity": 1, "raman_active": false, "kinetic_energy": "O 86%"}, {"frequency_cm-1": 390, "symmetry": "Bg", "relative_intensity": null, "raman_active": true, "kinetic_energy": "O 99%"}, {"frequency_cm-1": 402, "symmetry": "Ag", "relative_intensity": null, "raman_active": true, "kinetic_energy": "O 100%"}, {"frequency_cm-1": 415, "symmetry": "Ag", "relative_intensity": null, "raman_active": true, "kinetic_energy": "O 100%"}, {"frequency_cm-1": 432, "symmetry": "Ag", "relative_intensity": null, "raman_active": true, "kinetic_energy": "O 100%", "motion": "stretches Cu–O and Fe–O"}, {"frequency_cm-1": 433, "symmetry": "Bg", "relative_intensity": null, "raman_active": true, "kinetic_energy": "O 100%", "motion": "stretches Cu–O and Fe–O"}, {"frequency_cm-1": 439, "symmetry": "Ag", "relative_intensity": null, "raman_active": true, "kinetic_energy": "O 100%", "motion": "stretches Cu–O and Fe–O"}, {"frequency_cm-1": 473, "symmetry": "Au (∥ b)", "relative_intensity": 3, "raman_active": false, "kinetic_energy": "O 80%"}, {"frequency_cm-1": 483, "symmetry": "Bg", "relative_intensity": null, "raman_active": true, "kinetic_energy": "O 100%"}, {"frequency_cm-1": 520, "symmetry": "Au (∥ b)", "relative_intensity": 0, "raman_active": false, "kinetic_energy": "O 93%", "motion": "stretches Fe–O and Cu–O"}, {"frequency_cm-1": 522, "symmetry": "Bg", "relative_intensity": null, "raman_active": true, "kinetic_energy": "O 98%", "motion": "stretches Fe–O and Cu–O"}, {"frequency_cm-1": 528, "symmetry": "Bu (⊥ b)", "relative_intensity": 2, "raman_active": false, "kinetic_energy": "O 93%", "motion": "stretches Fe–O and Cu–O"}, {"frequency_cm-1": 537, "symmetry": "Au (∥ b)", "relative_intensity": 63, "raman_active": false, "kinetic_energy": "O 94%", "motion": "stretches Cu–O and Fe–O"}, {"frequency_cm-1": 542, "symmetry": "Bu (⊥ b)", "relative_intensity": 53, "raman_active": false, "kinetic_energy": "O 95%", "motion": "stretches Cu–O and Fe–O"}, {"frequency_cm-1": 546, "symmetry": "Au (∥ b)", "relative_intensity": 0, "raman_active": false, "kinetic_energy": "O 95%", "motion": "stretches Cu–O and Fe–O"}, {"frequency_cm-1": 561, "symmetry": "Bu (⊥ b)", "relative_intensity": 46, "raman_active": false, "kinetic_energy": "O 96%", "motion": "stretches Cu–O and Fe–O"}, {"frequency_cm-1": 573, "symmetry": "Bg", "relative_intensity": null, "raman_active": true, "kinetic_energy": "O 100%", "motion": "stretches Cu–O and Fe–O"}, {"frequency_cm-1": 609, "symmetry": "Ag", "relative_intensity": null, "raman_active": true, "kinetic_energy": "O 100%", "motion": "stretches Cu–O and Fe–O"}]}, "structure": {"cell": {"a": 5.529, "b": 5.503, "c": 9.547, "beta": 125.41}, "sites": [["La", "4e", 0.255, 0.0243, 0.7496], ["Cu", "2a", 0, 0, 0], ["Fe", "2d", 0.5, 0, 0.5], ["O", "4e", 0.1823, 0.0092, 0.251], ["O", "4e", 0.2628, 0.7234, 0.0367], ["O", "4e", 0.3133, 0.2251, 0.0369]], "relaxed_in": "r²SCAN+U (U = 2.5 eV on Fe)", "starting_structure": "a guess, made by putting other elements into another crystal's structure, and relaxing or resizing it with learned potentials"}, "ground_state": {"method": "r²SCAN+U", "program": "dft", "energy_above_hull_meV_per_atom": 0, "magnetic_order": "ferrimagnetic"}, "notes_on_the_results": {"notes": ["The second strongest line, at 345 cm⁻¹, is 98% as strong as the strongest, so a small error could make them change places.", "The Born charges, as means over directions and each element's atoms, are 4.31 for La, 2.60 for Cu, 4.80 for Fe and −2.67 for O. A line's dipole needn't follow from the mean Born charges, since their principal values run from −3.61 to −2.01 for O.", "The remaining notes are on the crystal's structure and ground state.", "The crystal has moments on Cu, which has no U, and in our tests on such compounds the gap in r²SCAN+U was typically a third of HSE06's."]}, "run_times": {"this_property": ["r²SCAN+U finite-difference Γ-point phonons with their ground state (20 atoms, 96 k-points, spin-polarised): 13 min on 16 vCPUs (Intel Xeon).", "r²SCAN+U single point with Berry-phase polarisation, 31 runs (20 atoms, 245 k-points, spin-polarised): 63 s to 2.8 min each on 16 vCPUs, summing to 55 min.", "HSE06 single point (20 atoms, 36 k-points, spin-polarised): 84 s on 16 vCPUs (Intel Xeon).", "HSE06 DFPT permittivity and Born charges with their ground state (20 atoms, 36 k-points, further k-points of its own for the field's response, spin-polarised): 26 min on 32 vCPUs (Intel Xeon).", "Together these used 32 vCPU-hours."]}}